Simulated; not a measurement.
{"formula": "C17H20O2", "space_group": "P-1", "property": "relaxed structure and formation energy", "method": {"name": "r²SCAN+rVV10", "program": "dft", "known_error": "On molecular and organic crystals with hydrogen in our tests, none with a Hubbard U, it put 14 formation energies 0.1 eV per atom below their measured enthalpies, and made volumes 5% too small, on average. Its competing phases and elements may have used any of our builds. Put on one zero, their energies agreed within 0.13 meV per atom in nine of ten, but about one magnetic run in fifty ended in another state."}, "notes": ["The hull is built from a list of measured and predicted phases of these elements, in the same method. Most of those were relaxed by a learned potential and then loosely by DFT, which in a few left the potential's cell as it was.", "The formation energy leaves out zero-point energy, which matters with so much hydrogen.", "The cohesive energy is relative to free atoms, and not to free molecules.", "An organic compound can lie far above the hull and still keep, since its bonds change only over high barriers.", "The groups are judged by their atoms' distances, and leave out bonds to metals.", "A label such as C1 counts that element's sites, in the structure's order.", "The formation energy is relative to graphite, H₂ molecules and O₂ molecules.", "Our list of phases has no other structure of this formula, so none was compared.", "In a crystal of molecules, the gap in r²SCAN+rVV10 was typically 35 to 45% narrower than by G₀W₀ in our tests."], "structure": {"cell": {"a": 6.603, "b": 9.083, "c": 11.12, "alpha": 92.97, "beta": 101.51, "gamma": 104.4}, "sites": [["C", "2i", 0.0277, 0.4473, 0.2244], ["C", "2i", 0.0388, 0.0702, 0.3288], ["C", "2i", 0.0494, 0.7153, 0.009], ["C", "2i", 0.0527, 0.1042, 0.6875], ["C", "2i", 0.0583, 0.5226, 0.3413], ["C", "2i", 0.0833, 0.1847, 0.8167], ["C", "2i", 0.1137, 0.8158, 0.13], ["C", "2i", 0.1548, 0.3472, 0.0553], ["C", "2i", 0.1999, 0.433, 0.1734], ["C", "2i", 0.2255, 0.6871, 0.959], ["C", "2i", 0.2402, 0.9783, 0.1104], ["C", "2i", 0.2662, 0.5885, 0.4072], ["C", "2i", 0.2791, 0.1262, 0.3877], ["C", "2i", 0.4085, 0.5012, 0.2417], ["C", "2i", 0.4251, 0.0394, 0.3429], ["C", "2i", 0.4413, 0.5788, 0.3571], ["C", "2i", 0.444, 0.0494, 0.2091], ["H", "2i", 0.0022, 0.1149, 0.2399], ["H", "2i", 0.0454, 0.8787, 0.6119], ["H", "2i", 0.0442, 0.8443, 0.3813], ["H", "2i", 0.0795, 0.4691, 0.6223], ["H", "2i", 0.1315, 0.052, 0.102], ["H", "2i", 0.1727, 0.3037, 0.8168], ["H", "2i", 0.1907, 0.1353, 0.8806], ["H", "2i", 0.2125, 0.1308, 0.667], ["H", "2i", 0.2242, 0.767, 0.1927], ["H", "2i", 0.2907, 0.3313, 0.0201], ["H", "2i", 0.2931, 0.6491, 0.498], ["H", "2i", 0.2886, 0.975, 0.022], ["H", "2i", 0.2982, 0.1187, 0.4872], ["H", "2i", 0.3354, 0.2478, 0.3764], ["H", "2i", 0.3753, 0.9192, 0.3597], ["H", "2i", 0.4138, 0.9165, 0.5982], ["H", "2i", 0.3977, 0.3685, 0.5902], ["H", "2i", 0.4339, 0.0073, 0.8069], ["H", "2i", 0.5032, 0.1694, 0.1945], ["H", "2i", 0.4583, 0.5094, 0.7982], ["O", "2i", 0.1772, 0.6113, 0.841], ["O", "2i", 0.413, 0.7244, 0.0111]], "relaxed_in": "r²SCAN+rVV10", "before_relaxation": {"source": "a measured one from the Crystallography Open Database", "space_group": "P-1", "cell": {"a": 6.732, "b": 9.372, "c": 11.476, "alpha": 95.5, "beta": 99.49, "gamma": 104.72}, "sites": [["C", "2i", 0.0242, 0.4467, 0.222], ["C", "2i", 0.0438, 0.0646, 0.3327], ["C", "2i", 0.0481, 0.7158, 0.0075], ["C", "2i", 0.0487, 0.105, 0.6895], ["C", "2i", 0.0517, 0.5216, 0.336], ["C", "2i", 0.0817, 0.1834, 0.8175], ["C", "2i", 0.1099, 0.8158, 0.1274], ["C", "2i", 0.1491, 0.3432, 0.0552], ["C", "2i", 0.1918, 0.4294, 0.1723], ["C", "2i", 0.222, 0.6849, 0.9576], ["C", "2i", 0.2377, 0.9743, 0.1119], ["C", "2i", 0.2524, 0.5836, 0.4003], ["C", "2i", 0.279, 0.1211, 0.3849], ["C", "2i", 0.3941, 0.494, 0.2397], ["C", "2i", 0.4203, 0.0374, 0.3363], ["C", "2i", 0.4234, 0.5709, 0.3525], ["C", "2i", 0.4371, 0.0438, 0.2061], ["H", "2i", 0.017, 0.1023, 0.2575], ["H", "2i", 0.0302, 0.8933, 0.6135], ["H", "2i", 0.0427, 0.852, 0.362], ["H", "2i", 0.0633, 0.47, 0.6314], ["H", "2i", 0.1477, 0.0402, 0.1129], ["H", "2i", 0.1602, 0.2863, 0.8201], ["H", "2i", 0.1697, 0.1379, 0.8688], ["H", "2i", 0.1829, 0.1277, 0.6647], ["H", "2i", 0.2024, 0.7745, 0.1812], ["H", "2i", 0.2605, 0.3279, 0.0221], ["H", "2i", 0.273, 0.6346, 0.4768], ["H", "2i", 0.2757, 0.9687, 0.034], ["H", "2i", 0.2984, 0.1198, 0.4704], ["H", "2i", 0.3265, 0.2243, 0.3727], ["H", "2i", 0.3707, 0.9336, 0.3463], ["H", "2i", 0.4401, 0.9238, 0.6151], ["H", "2i", 0.4418, 0.3858, 0.6036], ["H", "2i", 0.4578, 0.0051, 0.8107], ["H", "2i", 0.4883, 0.1477, 0.1965], ["H", "2i", 0.4904, 0.515, 0.7919], ["O", "2i", 0.1779, 0.6101, 0.842], ["O", "2i", 0.4028, 0.7191, 0.0079]]}}, "values": {"formation_energy_eV_per_atom": -0.166, "energy_above_hull_meV_per_atom": 130, "cohesive_energy_eV_per_atom": 4.87, "band_gap_eV": 3.07, "gap_is_direct": true, "least_direct_gap_eV": 3.07, "density_g_per_cm3": 1.35, "volume_Å3_per_atom": 8.07, "magnetic_order": "none", "covalent_groups_of_non_metals_per_formula_unit": {"C17H20O2": 1}, "dimensions_of_bonding": 0, "is_polar": false, "nearest_neighbours_Å": {"C–H": 1.08, "C–O": 1.21, "C–C": 1.36}, "neighbours": {"C1": "1 O at 1.36 Å and 2 C at 1.39 and 1.40 Å", "C2, C4, C6, C11, C13, C15 and C17": "2 H at 1.09 to 1.10 Å (105 to 106° apart) and 2 C at 1.52 to 1.55 Å (C–C–C 115 to 119°)", "C3": "3 C (1 at 1.36, 1 at 1.46 and 1 at 1.51 Å)", "C5, C8, C12, C14 and C16": "1 H at 1.08 to 1.09 Å and 2 C at 1.36 to 1.43 Å (C–C–C 119 to 122°)", "C7": "1 H at 1.10 Å and 3 C (1 at 1.51, 1 at 1.53 and 1 at 1.55 Å)", "C9": "3 C (2 at 1.40 and 1 at 1.43 Å)", "C10": "2 O at 1.21 and 1.39 Å and 1 C at 1.46 Å", "H1, H2, H3, H4, H5, H6, H7, H8, H9, H10, H11, H12, H13, H14, H15, H16, H17, H18, H19 and H20": "1 C at 1.08 to 1.10 Å", "O1": "2 C at 1.36 and 1.39 Å (123° apart)", "O2": "1 C at 1.21 Å"}, "lowest_mixture_of_other_formulas": [{"formula": "CH4", "space_group": "I-43m", "share_of_atoms": 0.513, "formation_energy_eV_per_atom": -0.258, "structure_is_from": "the Materials Project"}, {"formula": "C", "share_of_atoms": 0.333}, {"formula": "H2O", "space_group": "R-3", "share_of_atoms": 0.154, "formation_energy_eV_per_atom": -1.067, "structure_is_from": "the Materials Project"}], "energy_above_that_mixture_meV_per_atom": 130}, "measured": ["Measured at an unlisted temperature: a = 6.732 Å, b = 9.372 Å, c = 11.476 Å, α = 95.50°, β = 99.49° and γ = 104.72° (Banerjee et al., Chemical communications (Cambridge, England), 2015; COD 7118053). The relaxed volume is 7.9% smaller. In the measured cell, the relaxed fractional coordinates put every atom but H within 0.13 Å of its measured place, and every H within 0.31 Å. A measured place of H is often rough, above all where it was found with X-rays, which hardly see H and put it too near the atom that it is bonded to."], "notes_on_the_results": {"notes": ["DFT reaches this structure both by itself and after a learned potential has taken the relaxation's first steps. No distortion of lower symmetry was looked for, except any that an order of spins or orbitals brings, so the crystal may be unstable against one.", "Its volume ends 8% smaller than in the measured structure from which it began. The calculation leaves out thermal and zero-point expansion.", "The strongest bonds, judged by their lengths, form separate C₁₇H₂₀O₂ groups, and the shortest contact between those is H–H at 2.19 Å. Between atoms other than H it is C–C at 3.27 Å.", "No moments survive from a start with parallel spins.", "The band gap is direct, at Γ."]}, "run_times": {"relaxation_and_ground_state": ["The learned potential PET-MAD, first guess at the structure, which DFT may not use (78 atoms): 56 s on 4 vCPUs (AMD EPYC).", "r²SCAN+rVV10 single point, 2 runs (78 atoms, 18 k-points, spin-polarised): 16 to 17 s each on 16 vCPUs (AMD EPYC).", "r²SCAN+rVV10 relaxation, 5 runs (78 atoms): from 12 s (18 k-points, 2 steps) to 31 s (72 k-points, 2 steps) on 16 vCPUs, summing to 1.9 min.", "r²SCAN+rVV10 single point with band energies, 2 runs (78 atoms, 18 k-points): 16 s (bands at 37 k-points) and 18 s (bands at 52 k-points) on 16 vCPUs (AMD EPYC).", "Together these used 52 vCPU-minutes."]}}